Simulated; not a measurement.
{"formula": "CeFe4P12", "space_group": "Im-3", "property": "relaxed structure and ground state", "method": {"name": "vdW-DF-cx", "program": "VASP 6.6.1", "in_general": "The crystal is relaxed with density functional theory in VASP, a plane-wave PAW code, using vdW-DF-cx, a nonlocal van der Waals functional, with spin. DFT starts from a learned potential's guess (PET-MAD or PET-OMat) where that lies near the starting structure, and from the starting structure too where the guess goes far. A few collinear magnetic orders are tried wherever a moment survives, and the relaxation keeps the starting symmetry unless such an order lowers it. All this is at 0 K, for perfectly ordered crystals, without zero-point energy, spin–orbit coupling or a Hubbard U. VASP gives the energies, forces and stresses, and our own optimiser moves the atoms and the cell, with the stress corrected for the finite cutoff."}, "notes": ["Ce's 4f electrons are in the valence. Functionals often place such levels poorly, and we haven't tested vdW-DF-cx on them."], "structure": {"cell": {"a": 7.737}, "sites": [["Ce", "2a", 0, 0, 0], ["Fe", "8c", 0.25, 0.25, 0.25], ["P", "24g", 0, 0.1523, 0.3503]], "relaxed_in": "vdW-DF-cx", "starting_structure": "a calculated one from the Materials Project", "before_relaxation": {"space_group": "Im-3", "cell": {"a": 7.751}, "sites": [["Ce", "2a", 0, 0, 0], ["Fe", "8c", 0.25, 0.25, 0.25], ["P", "24g", 0, 0.1509, 0.3515]]}}, "values": {"volume_Å3_per_atom": 13.62, "density_g_per_cm3": 5.27, "formation_energy_eV_per_atom": -0.755, "band_gap_eV": 0.47, "least_direct_gap_eV": 0.54, "magnetic_order": "none"}, "notes_on_the_results": {"notes": ["Relaxed CeFe₄P₁₂: space group Im-3, 17 atoms in the primitive cell, 13.62 Å³ per atom, 5.27 g/cm³", "Neighbours: Ce has 12 P at 2.95 Å and 8 Fe at 3.35 Å [distorted CeP₁₂ icosahedron]. Fe has 6 P at 2.22 Å and 2 Ce at 3.35 Å [FeP₆ octahedron, angles 83 to 97°]. P has 2 Fe at 2.22 Å, 2 P at 2.32 and 2.36 Å and 1 Ce at 2.95 Å. The shortest Fe–Fe distance is 3.87 Å.", "Formation energy: −0.755 eV per atom, from fcc Ce (space group Fm-3m), ferromagnetic bcc Fe (space group Im-3m) and black P (space group Cmce; measured enthalpies usually start from red P or else from white P, which lies higher).", "Magnetism: no moments. No lower state came from starting with parallel or opposed spins.", "Band gap (vdW-DF-cx): 0.47 eV, indirect, from Γ to N. The least direct gap is 0.54 eV, at Γ."]}, "run_times": {"this_calculation": ["VASP, vdW-DF-cx single point, 9 runs: from 75 s (17 atoms, 32 k-points, light settings) to 50 min (34 atoms, 54 k-points, spin-polarised, light settings) on 32 vCPUs, summing to 2.2 h.", "The learned potential PET-OMat, finite-difference Hessian to precondition DFT's relaxation (17 atoms): 9 s on 4 vCPUs (Intel Xeon).", "VASP, vdW-DF-cx relaxation (17 atoms, 4×4×4 k-mesh, 3 steps): 4.8 min on 32 vCPUs (AMD EPYC).", "VASP, vdW-DF-cx single point with band energies (17 atoms, 5×5×5 k-mesh, bands at 45 k-points): 13 min on 32 vCPUs (AMD EPYC).", "Together these used 79 vCPU-hours."]}}